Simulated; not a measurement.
{"formula": "Rb2SnS3", "space_group": "C2/m", "property": "band gap", "method": {"name": "HSE06, without phonons or spin–orbit coupling, but for the values that name the coupling", "program": "dft", "known_error": "In our tests on 150 semiconductors to which it gave 1 to 4 eV, HSE06 missed the measured gap by 0.3 eV on average, and was up to about 1 eV too narrow in ionic ones."}, "notes": ["The change that spin–orbit coupling makes to the gap is from HSE06 made self-consistent with it."], "values": {"band_gap_eV": 3.41, "gap_type": "direct", "valence_top_at": "Γ", "conduction_bottom_at": "Γ", "least_direct_gap_eV": 3.41, "band_gap_with_spin_orbit_eV": 3.41, "least_direct_gap_with_spin_orbit_eV": 3.41}, "structure": {"cell": {"a": 13.905, "b": 6.974, "c": 9.815, "beta": 125.46}, "sites": [["Rb", "4i", 0.0815, 0, 0.3648], ["Rb", "4i", 0.3173, 0, 0.1889], ["Sn", "4i", 0.3729, 0, 0.8062], ["S", "4g", 0, 0.2407, 0], ["S", "4i", 0.1924, 0, 0.7736], ["S", "4i", 0.3788, 0, 0.5729]], "relaxed_in": "r²SCAN+rVV10", "starting_structure": "a calculated one, made by putting other elements into a structure from the Materials Project or the Crystallography Open Database and relaxing it with the learned potential PET-OMat"}, "ground_state": {"method": "r²SCAN+rVV10", "program": "dft", "energy_above_hull_meV_per_atom": 0, "band_gap_eV": 2.79, "band_gap_with_spin_orbit_eV": 2.79, "magnetic_order": "none"}, "run_times": {"this_property": ["HSE06 single point with band energies, 2 runs (12 atoms): 11 s (12 k-points, bands at 1 k-point) and 15 s (30 k-points, bands at 4 k-points) on 16 vCPUs (AMD EPYC).", "HSE06+SOC single point with band energies (12 atoms, 12 k-points, bands at 1 k-point): 39 s on 16 vCPUs (AMD EPYC).", "Together these used 17 vCPU-minutes."]}}